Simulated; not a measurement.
{"material": "TiFe₂ on Ge(111)", "family": "metallic compounds on silicon and germanium", "design": {"semiconductor": "Ge", "face": "(111)", "contact": "TiFe2"}, "name": "TiFe₂ on Ge(111)", "semiconductor": "Ge", "semiconductor_face": "(111)", "contact": "TiFe2", "contact_structure": "relaxed from COD 1539904", "contact_space_group": "P6_3/mmc", "spin": "collinear, started from parallel moments", "terminating_element": null, "segregated_element": null, "method": "Periodic cells of alternating semiconductor and contact, each with two interfaces and its own orientation of the contact, which takes the strain. The learned potential PET-MAD chose each cell's endings and arrangement. Our DFT code then relaxed all but the semiconductor's middle in r²SCAN (PAW, 480 eV). A barrier joins r²SCAN's Fermi level to the bulk's HSE06 band edges through the electrostatic potential in that middle, with spin–orbit coupling in the valence edge. It and the interface energy are means of the cell's two interfaces. The interface energy is against the bulk semiconductor and the strained contact, whose strain energy is r²SCAN's, at the chemical potentials given, which are in the middle of any range that is left free, and against the pure element for any added atoms. What any stress in that crystal adds to their difference is taken out. The comparison with measurements doesn't test that strain energy. The interface energy with no reservoir has each cell at the potentials that favour it least, of those that the two crystals allow. A relaxation has settled once its forces are under 0.12 eV/Å and the next step promises under 0.03 eV, or once they are under 0.35 eV/Å and two steps have gained under 0.03 eV.", "check_against_measurements": {"summary": "This method failed its comparison with measurements on such contacts. Against published barriers of 12 compound contacts on Si and Ge, half of them sputtered nitrides and most with one reading, it was 0.30 eV off (root mean square). The difference between two contacts was 0.36 eV off, which is worse than the 0.26 eV of predicting none, and had the right sign in only 7 of 18 pairs that differ by 0.2 eV or more. Three of the nitrides, including the worst miss, had an amorphous layer at the interface, which the calculation lacks, but it fails without them too. SiGe and interface energies are unchecked. So these values are this method's, and aren't known to be a real contact's.", "properties": {}}, "known_limit": "In the comparison with measurements, six of the seven contacts on Ge whose electron barriers were calculated under 0.35 eV measure 0.49 to 0.60 eV. So a low calculated electron barrier on Ge, or a high one for holes, is probably not a real contact's.", "notes": ["with one cell, the barrier is that of the arrangement found, and another search could give a different one", "every interface is clean and at 0 K; the search lets the outer 3 to 4 Å of each crystal mix, which for a reactive metal can take up most or all of the contact, as that may be only 11 Å thick", "the search is short and can miss the lowest arrangement, and the barriers have no image lowering or band bending", "the k-mesh is shifted to leave out the zone's centre, so states at a band's very edge aren't sampled; a negative barrier means that the Fermi level lies in the band, and its size is rough", "VASP supplied the band edges' small steps from the k-mesh to the true extrema, and the spin–orbit shift"], "caution": "Some of these results are doubtful; see the notes after them.", "electron_barrier_eV": 0.26, "hole_barrier_eV": 0.39, "hse06_band_gap_eV": 0.65, "interface_energy_J_per_m2": 0.28, "interface_energy_with_no_reservoir_J_per_m2": 0.59, "values_are": "means over the cells", "cells_without_a_result": 0, "barrier_standard_error_eV": 0.18, "barrier_standard_error_is": "from the difference between a cell's two interfaces", "chemical_potentials_against_the_elements_eV": {"Ge": 0.0, "Ti": -0.33, "Fe": -0.16}, "cells": [{"contact_face": "(0001)", "contact_strains_percent": [-4.3, -4.3], "area_angstrom2": 55.8, "formula": "Fe51Ge61Ti32", "electron_barrier_eV": 0.26, "hole_barrier_eV": 0.39, "interface_energy_J_per_m2": 0.28, "rough_electron_barriers_at_the_semiconductors_upper_and_lower_faces_from_the_field_in_its_middle_eV": [0.08, 0.45], "depth_of_the_deepest_atom_whose_bonding_differs_from_the_bulks_angstrom": 4.2, "k_mesh": [4, 4, 1], "largest_force_eV_per_angstrom": 0.094, "relaxation_settled": true, "thickest_mixed_layer_angstrom": 1.2, "contact_atoms": 83, "contact_atoms_over_3.6_angstrom_from_the_semiconductors": 63, "structure_from_the_learned_potential": {"lattice_angstrom": [[8.027, 0.0, 0.0], [-4.013, 6.951, 0.0], [3.337, -3.407, 42.201]], "species": ["Fe", "Fe", "Fe", "Fe", "Fe", "Fe", "Fe", "Fe", "Fe", "Ti", "Ti", "Ti", "Fe", "Fe", "Fe", "Ti", "Ti", "Ti", "Ge", "Ge", "Ge", "Ge", "Ge", "Ge", "Ge", "Ge", "Ge", "Ge", "Ge", "Ge", "Ge", "Ge", "Ge", "Ge", "Ge", "Ge", "Ge", "Ge", "Ge", "Ge", "Ge", "Ge", "Ge", "Ge", "Ge", "Ge", "Ge", "Ge", "Ge", "Ge", "Ge", "Ge", "Ge", "Ge", "Ge", "Ge", "Ge", "Ge", "Ge", "Ge", "Ge", "Ge", "Ge", "Ge", "Ge", "Ge", "Ge", "Ge", "Ge", "Ge", "Ge", "Ge", "Ge", "Ti", "Ti", "Ge", "Ge", "Ge", "Ge", "Ge", "Ge", "Ti", "Ti", "Ti", "Fe", "Fe", "Fe", "Ti", "Ti", "Ti", "Fe", "Fe", "Fe", "Fe", "Fe", "Fe", "Fe", "Fe", "Fe", "Ti", "Ti", "Ti", "Fe", "Fe", "Fe", "Ti", "Ti", "Ti", "Fe", "Fe", "Fe", "Fe", "Fe", "Fe", "Fe", "Fe", "Fe", "Ti", "Ti", "Ti", "Fe", "Fe", "Fe", "Ti", "Ti", "Ti", "Fe", "Fe", "Fe", "Fe", "Fe", "Fe", "Fe", "Fe", "Fe", "Ti", "Ti", "Ti", "Fe", "Fe", "Fe", "Ti", "Ti", "Ti"], "cartesian_positions_angstrom": [[0.721, 5.794, -15.395], [2.665, 6.925, -15.395], [2.671, 4.678, -15.393], [-1.332, 4.62, -15.397], [-1.34, 2.343, -15.395], [4.717, 3.486, -15.397], [2.671, 0.042, -15.36], [0.72, 1.163, -15.361], [2.668, 2.292, -15.361], [4.694, 1.152, -14.02], [0.696, 3.486, -14.017], [-3.342, 5.807, -14.022], [-0.621, 5.824, -13.477], [7.372, 1.121, -13.478], [3.319, 3.502, -13.478], [-1.993, 3.481, -13.156], [2.018, 5.8, -13.013], [2.022, 1.161, -12.946], [4.152, 2.298, -11.629], [-0.028, 2.446, -11.629], [-2.087, 5.698, -11.631], [2.054, 3.759, -11.316], [3.768, 6.854, -11.314], [0.228, 6.79, -11.316], [-1.994, 3.48, -10.549], [7.993, 0.027, -8.75], [2.054, 3.496, -8.751], [0.001, 6.906, -8.752], [-2.001, 3.476, -8.217], [2.011, 1.159, -7.884], [3.967, 4.7, -7.772], [5.992, 1.082, -7.772], [0.087, 4.647, -7.772], [2.007, 1.158, -5.325], [0.0, 4.634, -5.325], [6.02, 1.158, -5.325], [4.013, 4.634, -5.325], [4.013, 2.317, -4.506], [2.007, 5.793, -4.506], [0.0, 2.317, -4.506], [-2.007, 5.793, -4.506], [4.013, 2.317, -2.048], [2.007, 5.793, -2.048], [0.0, 2.317, -2.048], [-2.007, 5.793, -2.048], [-2.007, 3.476, -1.229], [-4.013, 6.951, -1.229], [2.007, 3.476, -1.229], [0.0, 6.951, -1.229], [6.02, 3.476, 1.229], [4.013, 6.951, 1.229], [2.007, 3.476, 1.229], [0.0, 6.951, 1.229], [0.0, 4.634, 2.048], [2.007, 1.158, 2.048], [4.013, 4.634, 2.048], [6.02, 1.158, 2.048], [0.0, 4.634, 4.506], [2.007, 1.158, 4.506], [4.013, 4.634, 4.506], [6.02, 1.158, 4.506], [2.007, 5.793, 5.325], [4.013, 2.317, 5.325], [-2.007, 5.793, 5.325], [0.0, 2.317, 5.325], [3.981, 2.314, 7.732], [-2.042, 5.861, 7.736], [2.001, 5.762, 7.824], [-0.022, 2.327, 7.862], [7.964, 0.008, 8.726], [1.995, 3.465, 8.731], [-2.031, 3.517, 8.71], [0.055, 6.927, 8.788], [-1.843, 5.905, 10.348], [3.957, 2.174, 10.354], [3.926, 6.708, 11.331], [2.184, 3.759, 11.389], [0.128, 4.914, 11.467], [5.838, 1.034, 11.474], [5.945, 3.509, 11.487], [1.985, 1.129, 11.578], [-0.008, 2.383, 12.92], [4.067, 4.663, 12.937], [3.961, 0.078, 13.015], [2.718, 2.426, 13.381], [-1.345, 4.733, 13.384], [6.707, 0.037, 13.399], [1.352, 4.708, 13.917], [5.356, 2.362, 13.941], [1.315, 0.049, 13.95], [-0.648, 3.515, 15.271], [1.306, 2.388, 15.275], [-0.644, 1.255, 15.279], [3.375, 3.575, 15.3], [5.322, 0.059, 15.302], [3.361, 1.201, 15.307], [-0.65, 5.892, 15.307], [3.365, 5.818, 15.306], [-2.706, 4.697, 15.309], [5.362, 2.381, 16.726], [1.342, 4.698, 16.718], [1.342, 0.07, 16.729], [-1.331, 4.7, 17.227], [6.696, 0.067, 17.227], [2.678, 2.389, 17.226], [4.019, 4.7, 17.733], [4.019, 0.067, 17.732], [0.006, 2.386, 17.721], [-2.022, 3.502, 19.139], [1.99, 5.82, 19.138], [1.989, 1.186, 19.139], [4.066, 2.385, 19.138], [0.055, 4.702, 19.139], [0.054, 0.069, 19.14], [6.003, 1.271, 19.14], [1.988, 3.588, 19.139], [-2.024, 5.904, 19.138], [4.02, 4.704, 20.554], [4.02, 0.069, 20.554], [0.008, 2.386, 20.552], [-1.331, 4.703, 21.057], [6.695, 0.069, 21.057], [2.682, 2.387, 21.057], [5.358, 2.386, 21.56], [1.344, 4.703, 21.563], [1.344, 0.069, 21.561], [3.373, 3.591, 22.972], [-0.639, 5.907, 22.972], [-0.64, 1.272, 22.974], [3.371, 5.824, 22.973], [3.371, 1.191, 22.974], [-0.641, 3.508, 22.973], [-2.721, 4.706, 22.976], [5.305, 0.071, 22.974], [1.292, 2.39, 22.974], [5.356, 2.389, 24.383], [1.343, 4.707, 24.394], [1.343, 0.072, 24.386], [-1.33, 4.704, 24.884], [6.687, 0.073, 24.884], [2.681, 2.397, 24.884], [4.014, 4.708, 25.392], [4.02, 0.069, 25.393], [0.008, 2.394, 25.391]]}, "structure_relaxed_in_r2scan": {"lattice_angstrom": [[8.027, 0.0, 0.0], [-4.013, 6.951, 0.0], [3.297, -3.43, 43.141]], "species": ["Fe", "Fe", "Fe", "Fe", "Fe", "Fe", "Fe", "Fe", "Fe", "Ti", "Ti", "Ti", "Fe", "Fe", "Fe", "Ti", "Ti", "Ti", "Ge", "Ge", "Ge", "Ge", "Ge", "Ge", "Ge", "Ge", "Ge", "Ge", "Ge", "Ge", "Ge", "Ge", "Ge", "Ge", "Ge", "Ge", "Ge", "Ge", "Ge", "Ge", "Ge", "Ge", "Ge", "Ge", "Ge", "Ge", "Ge", "Ge", "Ge", "Ge", "Ge", "Ge", "Ge", "Ge", "Ge", "Ge", "Ge", "Ge", "Ge", "Ge", "Ge", "Ge", "Ge", "Ge", "Ge", "Ge", "Ge", "Ge", "Ge", "Ge", "Ge", "Ge", "Ge", "Ti", "Ti", "Ge", "Ge", "Ge", "Ge", "Ge", "Ge", "Ti", "Ti", "Ti", "Fe", "Fe", "Fe", "Ti", "Ti", "Ti", "Fe", "Fe", "Fe", "Fe", "Fe", "Fe", "Fe", "Fe", "Fe", "Ti", "Ti", "Ti", "Fe", "Fe", "Fe", "Ti", "Ti", "Ti", "Fe", "Fe", "Fe", "Fe", "Fe", "Fe", "Fe", "Fe", "Fe", "Ti", "Ti", "Ti", "Fe", "Fe", "Fe", "Ti", "Ti", "Ti", "Fe", "Fe", "Fe", "Fe", "Fe", "Fe", "Fe", "Fe", "Fe", "Ti", "Ti", "Ti", "Fe", "Fe", "Fe", "Ti", "Ti", "Ti"], "cartesian_positions_angstrom": [[0.694, 5.794, -15.55], [2.692, 6.949, -15.558], [2.697, 4.644, -15.555], [-1.319, 4.632, -15.584], [-1.316, 2.324, -15.59], [4.71, 3.476, -15.587], [2.68, 0.008, -15.564], [0.7, 1.174, -15.564], [2.7, 2.307, -15.562], [4.685, 1.151, -14.149], [0.713, 3.474, -14.139], [-3.319, 5.812, -14.144], [-0.565, 5.775, -13.471], [7.331, 1.097, -13.481], [3.343, 3.556, -13.473], [-1.98, 3.477, -13.273], [2.034, 5.802, -13.098], [2.023, 1.168, -13.104], [4.167, 2.217, -11.631], [0.02, 2.464, -11.621], [-2.105, 5.728, -11.616], [2.109, 3.781, -11.264], [3.726, 6.869, -11.256], [0.273, 6.705, -11.246], [-1.995, 3.476, -10.613], [8.009, 0.032, -8.727], [2.064, 3.481, -8.734], [0.012, 6.892, -8.726], [-2.006, 3.474, -8.258], [2.025, 1.152, -7.873], [3.966, 4.702, -7.764], [5.999, 1.088, -7.766], [0.084, 4.628, -7.767], [2.007, 1.158, -5.325], [0.0, 4.634, -5.325], [6.02, 1.158, -5.325], [4.013, 4.634, -5.325], [4.013, 2.317, -4.506], [2.007, 5.793, -4.506], [0.0, 2.317, -4.506], [-2.007, 5.793, -4.506], [4.013, 2.317, -2.048], [2.007, 5.793, -2.048], [0.0, 2.317, -2.048], [-2.007, 5.793, -2.048], [-2.007, 3.476, -1.229], [-4.013, 6.951, -1.229], [2.007, 3.476, -1.229], [0.0, 6.951, -1.229], [6.02, 3.476, 1.229], [4.013, 6.951, 1.229], [2.007, 3.476, 1.229], [0.0, 6.951, 1.229], [0.0, 4.634, 2.048], [2.007, 1.158, 2.048], [4.013, 4.634, 2.048], [6.02, 1.158, 2.048], [0.0, 4.634, 4.506], [2.007, 1.158, 4.506], [4.013, 4.634, 4.506], [6.02, 1.158, 4.506], [2.007, 5.793, 5.325], [4.013, 2.317, 5.325], [-2.007, 5.793, 5.325], [0.0, 2.317, 5.325], [4.013, 2.354, 7.718], [-2.032, 5.85, 7.718], [1.987, 5.793, 7.804], [-0.015, 2.34, 7.864], [7.975, 0.005, 8.679], [2.018, 3.49, 8.673], [-2.034, 3.546, 8.683], [0.033, 6.967, 8.774], [-1.832, 5.935, 10.376], [3.909, 2.123, 10.389], [3.894, 6.637, 11.278], [2.18, 3.764, 11.341], [0.15, 4.96, 11.492], [5.815, 1.006, 11.466], [5.894, 3.498, 11.464], [1.892, 1.15, 11.62], [-0.055, 2.368, 13.097], [4.031, 4.648, 13.045], [3.91, 0.095, 13.133], [2.698, 2.45, 13.414], [-1.385, 4.741, 13.383], [6.641, -0.073, 13.386], [1.306, 4.695, 14.044], [5.326, 2.344, 14.031], [1.283, 0.039, 14.056], [-0.695, 3.518, 15.472], [1.296, 2.36, 15.478], [-0.704, 1.212, 15.474], [3.316, 3.529, 15.479], [5.31, 0.05, 15.485], [3.31, 1.202, 15.493], [-0.698, 5.847, 15.487], [3.322, 5.836, 15.47], [-2.707, 4.673, 15.462], [5.32, 2.369, 16.997], [1.315, 4.683, 17.001], [1.305, 0.043, 17.005], [-1.365, 4.678, 17.5], [6.659, 0.054, 17.502], [2.641, 2.361, 17.507], [3.983, 4.679, 17.978], [3.982, 0.044, 17.982], [-0.03, 2.364, 17.975], [-2.043, 3.512, 19.509], [1.971, 5.829, 19.509], [1.969, 1.193, 19.514], [4.002, 2.366, 19.51], [-0.01, 4.683, 19.507], [-0.012, 0.051, 19.509], [5.983, 1.223, 19.509], [1.973, 3.539, 19.51], [-2.043, 5.855, 19.508], [3.986, 4.682, 21.01], [3.985, 0.048, 21.01], [-0.028, 2.367, 21.008], [-1.367, 4.681, 21.52], [6.659, 0.048, 21.521], [2.648, 2.366, 21.523], [5.322, 2.364, 22.03], [1.31, 4.682, 22.026], [1.308, 0.048, 22.029], [3.323, 3.535, 23.534], [-0.69, 5.853, 23.531], [-0.691, 1.218, 23.535], [3.325, 5.824, 23.534], [3.321, 1.191, 23.536], [-0.691, 3.507, 23.534], [-2.717, 4.681, 23.536], [5.308, 0.047, 23.533], [1.292, 2.363, 23.535], [5.324, 2.364, 25.057], [1.309, 4.684, 25.052], [1.31, 0.05, 25.056], [-1.355, 4.683, 25.543], [6.659, 0.039, 25.546], [2.644, 2.371, 25.546], [3.987, 4.671, 26.039], [3.991, 0.055, 26.042], [-0.034, 2.365, 26.041]]}}], "notes_on_the_results": {"notes": ["at electron barriers under 0.28 eV the Fermi level is inside r²SCAN's own conduction band, whose electrons may hold the barrier up", "the search could add or remove atoms at the chemical potentials given, as if from a reservoir, and the interface energy includes what that gained; had the two crystals been their only source, with pure elements left over, the same cells would give 0.59 J/m², or less if those elements reacted in turn", "the learned potential has this contact's own cell up to 4% from r²SCAN's, so its choice of cells is less sure", "the learned potential has no spin; in r²SCAN the moments were started parallel, and some may have turned over; no other start was tried, though another order may lie lower, and the real crystal may be antiferromagnetic or nonmagnetic"]}, "run_times": ["structure search with the learned potential PET-MAD (144 atoms): 847 s on 16 vCPUs (AMD EPYC).", "r²SCAN relaxation in our DFT code (144 atoms): 1,320 s on 16 vCPUs (Intel Xeon).", "r²SCAN single point in our DFT code (144 atoms): 4,621 s on 60 vCPUs (Intel Xeon).", "r²SCAN relaxation of the bulk contact, strained and unstrained, in our DFT code (12 atoms): 225 s on 4 vCPUs (AMD EPYC)."]}